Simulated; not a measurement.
{"material": "amorphous SiO₂/largely crystalline HfO₂ with an oxide layer of 50% Tb and 50% Tm", "family": "dipole layers between amorphous silica and largely crystalline hafnia", "design": {"dopant": "Tb", "codopant": "Tm", "share": 50}, "added_cations_1e14_per_cm2": {"Tb": 3.63, "Tm": 3.63}, "method": "Learned potentials made this structure. NEP89 quenched the two films, and PET-MAD relaxed them, and then, with every mass set to 25 u, melted the middle of the stack at 5000 K, held it at 3200 K for 4.5 ps, cooled it to 1400 K in 9 ps and then to 100 K, and relaxed it. r²SCAN in our DFT code at 500 eV (PAW, Γ point, dipole correction) then relaxed it for up to 12 steps, towards 0.12 eV/Å. Atoms tagged 0 stayed where the potentials put them, and those tagged 2 moved as one body. The undoped stacks' and crystalline oxides' values were calculated beforehand in our DFT code, with the same PAW files. A threshold shift is the vacuum step of a blank, which is the same stack with a layer of HfO₂, less this stack's. The learned potential is poor for open 4f shells, so it melted Y in place of Tb, and only the DFT relaxation tells the two apart. There Tb is trivalent, with its 4f electrons held in the core, so their levels are left out of the gap. The learned potential is poor for open 4f shells, so it melted Lu in place of Tm, and only the DFT relaxation tells the two apart. There Tm is trivalent, with its 4f electrons held in the core, so their levels are left out of the gap.", "check_against_measurements": "This method missed its check: for six elements, differences between mean shifts were 0.32 V off, where 0.25 was allowed and predicting no change gives 0.44. That supports a large change's direction, and not its size. The other quantities are unchecked. No measured shift was compared for Tb. No measured shift was compared for Tm.", "limits": "There is no silicon channel, gate metal or fixed charge, and the layer was put at the interface by hand. The potentials have no explicit long-range electrostatics. PET-MAD's energies favour large dipoles more than r²SCAN's do, so it probably exaggerates differences between layers. The slab's free faces can set its gap. The melt's height is fixed by an assumed volume for each oxide, which the added thickness mostly repeats.", "note": "This is one small glass. Its step scatters from glass to glass by 0.6 to 1.2 V, depending on the layer, so only the mean of many is a prediction. A state's shares are as our DFT code divides it among the atoms, and another division would give other shares.", "caution": "Some of these results are doubtful; see the notes after them.", "zero_of_the_shifts": "The blank only adds HfO₂ to HfO₂, which should shift nothing, yet its vacuum step lies 0.26 ± 0.05 V from that of the stack with no layer, for an unknown cause. So the zero of these shifts is unsure by about that much, and those from the blank were mostly more negative than the measured ones.", "threshold_shift_of_all_cells_V": {"mean": -0.295, "standard_error": 0.077, "cells": 128, "mean_from_the_stack_with_no_layer": -0.03}, "r2SCAN": {"vacuum_step_hafnia_less_silica_eV": -2.547, "slab_gap_eV": 3.49, "highest_filled_state_shares": {"O": 0.96, "Si": 0.03, "Hf": 0.0, "Tb": 0.0, "Tm": 0.01}, "lowest_empty_state_shares": {"O": 0.4, "Si": 0.0, "Hf": 0.59, "Tb": 0.0, "Tm": 0.0}, "threshold_shift_V": 0.641, "largest_force_left_eV_per_angstrom": 0.627, "dopants": {"Tb": {"effective_coordination_number": 5.09, "oxygen_bond_angstrom": 2.248, "share_of_its_oxygens_on_Si": 0.58, "share_of_its_oxygens_on_Hf": 0.53}, "Tm": {"effective_coordination_number": 5.32, "oxygen_bond_angstrom": 2.196, "share_of_its_oxygens_on_Si": 0.78, "share_of_its_oxygens_on_Hf": 0.35}}, "Si_O_Si_bridges": 38, "oxygens_on_one_Si": 20, "O_O_bonds": 0}, "structure_from_the_learned_potentials": {"cell_angstrom": [10.5, 10.5, 29.0], "elements": "O O O O O Si O Si O O O O Si O Si O Si O Si O O O O Si O Si Si Si O Si O O O Si O Si Si O Si Si O O Si O O Si O Si O O O O O O O Si Si O O O O Si O O O O O O Si O O Si O Hf O O O O Hf Hf O O Hf O O Hf O O Hf O Hf O O O O O Hf O Hf O O O O O O O Hf O O O Hf Hf Hf O O Hf O Hf Hf O O O Hf Hf Hf O O O O O O Hf Hf Hf O O Hf O O O O O O Hf Tb O Tb O O Tb O O O O O O Tm O Tm O Tm O Tb Tm", "tags": "00010111010101100110000000010110111000000010110111001100010111111011110112222121121122112121222212112222122121122112121222111122211211121111121211111111111111111111", "positions_angstrom": [[1.98, 3.914, 7.872], [7.871, 2.614, 7.989], [5.545, 5.747, 6.494], [4.061, 7.009, 8.525], [4.013, 0.08, 5.913], [0.313, 2.252, 14.464], [9.561, 3.183, 15.256], [1.9, 7.385, 15.338], [9.98, 6.447, 5.112], [5.434, 5.777, 16.319], [4.756, 4.007, 8.261], [10.484, 2.063, 12.838], [0.583, 4.335, 8.601], [9.722, 10.178, 11.84], [3.59, 8.374, 10.972], [0.914, 9.46, 8.851], [7.845, 2.907, 6.374], [1.506, 3.351, 14.699], [1.926, 0.07, 9.478], [8.814, 4.104, 5.853], [8.344, 1.584, 5.539], [6.611, 7.559, 8.171], [1.002, 4.284, 5.458], [5.262, 9.753, 6.53], [1.362, 9.98, 6.337], [8.335, 0.04, 6.061], [10.143, 5.045, 5.952], [8.359, 4.047, 15.983], [5.351, 8.254, 5.906], [5.977, 2.39, 14.633], [7.819, 6.901, 11.081], [2.798, 0.661, 8.165], [6.511, 4.932, 12.25], [10.2, 1.135, 11.442], [3.477, 7.523, 14.838], [9.176, 7.733, 5.75], [5.084, 4.227, 6.692], [10.095, 8.07, 7.047], [2.203, 3.553, 6.284], [0.196, 9.522, 7.402], [6.27, 3.27, 6.124], [4.989, 9.603, 8.117], [4.527, 8.398, 13.886], [9.394, 0.018, 7.316], [8.265, 4.287, 10.21], [5.065, 4.146, 12.487], [2.123, 1.965, 5.979], [1.305, 6.243, 11.224], [0.402, 0.853, 15.213], [4.775, 2.459, 15.705], [6.756, 10.362, 6.401], [8.835, 9.25, 5.132], [0.196, 7.347, 11.287], [5.118, 8.304, 10.43], [10.26, 2.956, 8.774], [2.582, 0.539, 6.566], [6.294, 7.138, 6.623], [2.908, 9.707, 10.411], [7.734, 7.048, 5.942], [2.757, 6.967, 10.816], [7.019, 3.646, 15.102], [7.934, 5.359, 11.46], [6.02, 7.807, 14.034], [1.478, 5.36, 12.53], [1.07, 1.077, 10.462], [10.331, 5.324, 7.554], [4.168, 4.257, 11.21], [1.188, 5.162, 9.888], [8.724, 2.913, 9.394], [4.744, 9.783, 14.691], [3.7, 4.014, 5.875], [5.192, 8.107, 8.809], [8.894, 2.215, 20.173], [1.844, 7.212, 22.361], [5.342, 0.53, 23.888], [0.094, 0.843, 22.062], [5.341, 3.337, 23.826], [1.875, 7.46, 20.071], [8.845, 1.962, 22.356], [5.215, 0.944, 18.413], [8.496, 8.873, 14.224], [1.842, 0.53, 23.883], [1.775, 6.134, 18.422], [8.857, 7.398, 20.203], [5.346, 8.59, 23.834], [5.345, 7.214, 22.365], [4.602, 4.93, 13.871], [8.76, 4.757, 19.958], [3.595, 9.878, 23.46], [5.576, 4.643, 19.455], [0.096, 9.88, 23.458], [1.782, 8.722, 16.244], [3.594, 0.844, 22.068], [8.844, 5.777, 23.886], [5.339, 5.776, 23.888], [7.098, 8.622, 21.883], [3.64, 3.623, 19.719], [0.094, 6.096, 22.066], [6.956, 9.754, 15.221], [5.451, 9.948, 19.774], [1.842, 5.776, 23.881], [3.594, 6.097, 22.066], [1.84, 3.337, 23.821], [7.093, 6.098, 22.073], [5.26, 7.428, 20.196], [3.587, 3.366, 21.871], [0.091, 4.626, 23.45], [1.805, 9.988, 20.157], [0.094, 8.617, 21.88], [3.688, 7.587, 18.102], [0.099, 3.601, 19.753], [3.59, 4.626, 23.452], [5.343, 1.962, 22.359], [3.388, 10.242, 18.221], [0.294, 2.275, 18.249], [7.095, 9.88, 23.464], [5.314, 2.227, 20.213], [1.843, 1.962, 22.352], [7.073, 8.604, 19.795], [1.847, 8.588, 23.829], [8.843, 3.338, 23.824], [0.089, 3.368, 21.867], [1.788, 0.958, 18.732], [5.234, 6.196, 18.205], [0.035, 8.845, 19.685], [8.902, 5.311, 12.791], [7.092, 3.371, 21.873], [7.094, 0.847, 22.074], [8.846, 8.589, 23.838], [3.473, 4.94, 18.035], [5.785, 9.999, 17.051], [7.092, 4.627, 23.457], [7.189, 3.343, 19.69], [3.563, 8.827, 19.815], [8.65, 9.845, 19.598], [8.849, 0.531, 23.885], [8.923, 6.077, 18.468], [1.86, 2.261, 20.276], [3.514, 2.209, 18.285], [0.142, 4.971, 18.184], [6.952, 1.888, 18.257], [3.603, 8.62, 21.878], [10.482, 7.445, 18.184], [8.845, 7.216, 22.366], [8.978, 0.969, 18.128], [0.597, 7.445, 14.402], [0.092, 5.222, 14.104], [6.917, 1.088, 14.626], [7.111, 7.156, 18.268], [10.204, 9.384, 15.599], [5.481, 2.674, 13.102], [3.737, 8.604, 12.55], [1.881, 5.984, 16.169], [0.313, 10.159, 18.115], [8.605, 5.626, 15.638], [1.885, 4.754, 19.956], [9.075, 8.25, 12.134], [8.116, 4.101, 17.602], [3.869, 9.14, 16.524], [8.395, 10.046, 16.584], [6.6, 5.806, 14.448], [8.956, 1.805, 10.561], [3.502, 4.245, 15.665], [3.574, 5.15, 9.413]]}, "structure_after_r2SCAN": {"cell_angstrom": [10.5, 10.5, 29.0], "elements": "O O O O O Si O Si O O O O Si O Si O Si O Si O O O O Si O Si Si Si O Si O O O Si O Si Si O Si Si O O Si O O Si O Si O O O O O O O Si Si O O O O Si O O O O O O Si O O Si O Hf O O O O Hf Hf O O Hf O O Hf O O Hf O Hf O O O O O Hf O Hf O O O O O O O Hf O O O Hf Hf Hf O O Hf O Hf Hf O O O Hf Hf Hf O O O O O O Hf Hf Hf O O Hf O O O O O O Hf Tb O Tb O O Tb O O O O O O Tm O Tm O Tm O Tb Tm", "tags": "00010111010101100110000000010110111000000010110111001100010111111011110112222121121122112121222212112222122121122112121222111122211211121111121211111111111111111111", "positions_angstrom": [[1.98, 3.914, 7.872], [7.871, 2.614, 7.989], [5.545, 5.747, 6.494], [4.018, 7.03, 8.556], [4.013, 0.08, 5.913], [0.286, 1.719, 14.299], [9.486, 2.462, 15.109], [1.949, 6.739, 15.173], [9.98, 6.447, 5.112], [5.291, 5.572, 16.165], [4.756, 4.007, 8.261], [10.396, 1.824, 12.704], [0.583, 4.335, 8.601], [9.761, 9.965, 11.667], [3.599, 8.304, 10.946], [0.914, 9.46, 8.851], [7.845, 2.907, 6.374], [1.419, 2.863, 14.572], [1.962, 0.036, 9.45], [8.814, 4.104, 5.853], [8.344, 1.584, 5.539], [6.611, 7.559, 8.171], [1.002, 4.284, 5.458], [5.262, 9.753, 6.53], [1.362, 9.98, 6.337], [8.335, 0.04, 6.061], [10.143, 5.045, 5.952], [8.274, 3.272, 15.823], [5.351, 8.254, 5.906], [5.947, 1.816, 14.255], [7.758, 6.597, 10.905], [2.798, 0.661, 8.165], [6.341, 4.652, 12.016], [10.196, 0.934, 11.296], [3.409, 6.851, 14.366], [9.176, 7.733, 5.75], [5.084, 4.227, 6.692], [10.095, 8.07, 7.047], [2.203, 3.553, 6.284], [0.196, 9.522, 7.402], [6.27, 3.27, 6.124], [4.989, 9.603, 8.117], [4.454, 7.988, 13.733], [9.394, 0.018, 7.316], [8.295, 4.06, 10.24], [5.0, 3.717, 12.267], [2.123, 1.965, 5.979], [1.33, 6.089, 11.287], [0.544, 0.268, 14.877], [4.725, 1.871, 15.274], [6.756, 10.362, 6.401], [8.835, 9.25, 5.132], [0.192, 7.154, 11.429], [5.145, 8.252, 10.431], [10.26, 2.956, 8.774], [2.582, 0.539, 6.566], [6.294, 7.138, 6.623], [2.914, 9.606, 10.342], [7.734, 7.048, 5.942], [2.792, 6.851, 10.95], [6.968, 3.075, 14.839], [7.811, 5.102, 11.397], [5.951, 7.331, 13.744], [1.432, 5.033, 12.472], [1.114, 1.03, 10.43], [10.331, 5.324, 7.554], [3.982, 3.903, 11.097], [1.187, 5.155, 9.873], [8.746, 2.772, 9.354], [4.725, 9.118, 14.86], [3.7, 4.014, 5.875], [5.184, 8.104, 8.8], [8.938, 1.151, 19.997], [1.891, 6.08, 22.152], [5.389, -0.603, 23.68], [0.141, -0.29, 21.854], [5.388, 2.204, 23.618], [1.848, 6.364, 19.944], [8.892, 0.83, 22.147], [5.295, -0.22, 18.324], [8.499, 8.303, 13.959], [1.889, -0.603, 23.675], [1.815, 5.092, 18.243], [8.921, 6.323, 20.006], [5.392, 7.457, 23.626], [5.392, 6.081, 22.157], [4.627, 4.364, 13.745], [8.832, 3.668, 19.703], [3.642, 8.746, 23.252], [5.575, 3.513, 19.292], [0.142, 8.748, 23.25], [2.055, 8.066, 16.066], [3.64, -0.288, 21.86], [8.891, 4.645, 23.677], [5.386, 4.644, 23.68], [7.145, 7.489, 21.675], [3.676, 2.47, 19.474], [0.14, 4.964, 21.858], [6.975, 9.15, 14.981], [5.484, 8.818, 19.712], [1.889, 4.644, 23.673], [3.64, 4.964, 21.857], [1.887, 2.204, 23.613], [7.14, 4.965, 21.865], [5.326, 6.288, 19.995], [3.634, 2.234, 21.663], [0.138, 3.493, 23.242], [1.833, 8.906, 19.9], [0.14, 7.484, 21.672], [3.613, 6.421, 18.144], [0.173, 2.528, 19.536], [3.637, 3.494, 23.244], [5.389, 0.83, 22.151], [3.55, 9.058, 18.022], [0.39, 1.212, 18.04], [7.142, 8.747, 23.256], [5.341, 1.092, 20.034], [1.889, 0.829, 22.144], [7.136, 7.511, 19.592], [1.894, 7.455, 23.621], [8.889, 2.206, 23.616], [0.136, 2.235, 21.659], [1.881, -0.173, 18.427], [5.241, 5.155, 18.165], [0.06, 7.754, 19.474], [8.603, 5.032, 12.852], [7.139, 2.238, 21.665], [7.141, -0.285, 21.866], [8.892, 7.456, 23.629], [3.54, 3.846, 17.779], [6.055, 8.81, 17.032], [7.139, 3.495, 23.249], [7.236, 2.303, 19.485], [3.561, 7.762, 19.668], [8.687, 8.755, 19.38], [8.895, -0.602, 23.677], [8.979, 5.014, 18.186], [1.942, 1.11, 20.036], [3.621, 1.048, 18.052], [0.204, 3.885, 17.947], [6.97, 0.839, 18.094], [3.649, 7.488, 21.67], [10.56, 6.373, 17.998], [8.892, 6.083, 22.158], [9.031, -0.03, 18.026], [0.526, 6.785, 14.438], [-0.044, 4.672, 13.946], [6.829, 0.467, 14.278], [7.153, 6.036, 18.155], [10.352, 8.806, 15.322], [5.548, 2.224, 12.72], [3.752, 8.676, 12.506], [2.019, 5.353, 16.042], [0.322, 9.09, 17.865], [8.632, 4.875, 15.773], [1.958, 3.641, 19.734], [8.932, 8.075, 11.849], [7.974, 3.119, 17.419], [4.257, 7.718, 16.472], [8.489, 9.494, 16.203], [6.555, 5.304, 14.273], [8.957, 1.565, 10.404], [3.402, 3.563, 15.385], [3.532, 5.098, 9.394]]}, "notes_on_the_results": {"known_limit": "Where our DFT code holds a lanthanide's 4f shell in the core, it uses pslibrary's PAW files with an added f projector. That projector was set by agreement with VASP, so a repeat in VASP isn't wholly independent. "}, "run_times": ["melt and quench of 2 cells with the learned potential PET-MAD, 64 runs (164 atoms): 1,967 to 5,433 s each on 4 vCPUs (AMD EPYC, Intel Xeon).", "r²SCAN relaxation in our DFT code, 128 runs (164 atoms): 155 to 978 s each on 16 vCPUs (AMD EPYC, Intel Xeon).", "HSE06 single point in our DFT code, 4 runs (164 atoms): 608 to 1,750 s each on 16 vCPUs (AMD EPYC, Intel Xeon)."]}